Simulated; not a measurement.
{"material": "amorphous Sn₅₃Zn₂₂Si₁₅In₁₀ oxide", "family": "amorphous oxide semiconductors", "design": {"base": "Sn", "second": "In", "second_percent": 10, "third": "Zn", "third_percent": 22, "fourth": "Si", "fourth_percent": 15}, "nominal_atomic_percent": {"In": 3.66, "O": 63.37, "Si": 5.49, "Sn": 19.41, "Zn": 8.06}, "method": "One cell of this glass, which learned potentials quenched from the melt and DFT then relaxed. One cell's values scatter about the glass's. Springs kept the hot anions from pairing. So fast a quench leaves more disorder than a real glass has, and the composition may really crystallise or unmix. VASP then calculated the cells in r²SCAN+rVV10 at one k-point, without spin. A cell counts as relaxed if no force is over 0.15 eV/Å. A learned potential proposes how the ions follow a strain or a field, and directions in which it slides are pinned. That can leave one cell's modulus a fifth too high. The moduli are Voigt's averages, an upper bound. Neighbours are counted within 1.32 times the cation's usual distance to its three nearest anions, and their means are over the cations. The mean bond length averages each kind of bond's median. The formation energy is from the elements' crystals and molecules, whose runs had their own cutoff and k-meshes, with no correction. The electrons' responses are plain r²SCAN's. ε∞ is from our DFT code, by perturbation theory on a 3×3×3 mesh, with the cells as VASP had relaxed them. The ions' part of κ is VASP's, with Born charges from a finite field at one k-point. The spectrum is VASP's, of independent electrons on a 3×3×3 mesh, with the empty bands raised by HSE06's shift. Tauc's line is fitted where α is 30,000 to 200,000 per cm, and no gap is given where it ends well below the cells' lowest transitions. The index is at 633 nm, from our DFT code's ε∞, with that spectrum's dispersion.", "check_against_measurements": {"summary": "Against measurements on dense films and bulk glasses of oxides and oxynitrides, this method's mean error, and its root-mean-square error in a change, were: density 1% low and 5% (45 cases); Young's modulus 18% low and 21% (29 cases); index 1% high and 3% (34 cases); dielectric constant κ 3% low and 37% (76 cases); Tauc gap 13% low and 23% (31 cases, and 1 with no value). Over amorphous materials of all sorts, they were 1% high and 2% for 50 bond lengths, and 1% high and 13% for 53 coordination numbers. No formation energy or thermal conductivity was compared. Those cases had ε∞ from VASP's finite field at one k-point, so the index and κ with our DFT code's ε∞ haven't been compared with measurements.", "properties": {"density": {"bar": "met", "least_change_taken_as_resolved": "12%"}, "Young's modulus": {"bar": "missed, with an error in a change of 21% (23% among films), against a bar of 11% and 64% for predicting no change", "least_change_taken_as_resolved": "26%"}, "refractive index": {"bar": "missed, with an error in a change of 4.1% among films, against a bar of 3.5% and 19% for predicting no change", "least_change_taken_as_resolved": "7%"}, "dielectric constant κ": {"bar": "missed, with an error in a change of 37% (45% among films), against a bar of 15% and 90% for predicting no change", "least_change_taken_as_resolved": "57%"}, "mean bond length": {"bar": "missed, with an error in a change of 2.7% among films, against a bar of 2% and 22% for predicting no change", "least_change_taken_as_resolved": "4%"}, "mean coordination number": {"bar": "missed, with an error in a change of 13% (15% among films), against a bar of 10% and 69% for predicting no change", "least_change_taken_as_resolved": "17%"}}}, "atoms_in_the_cell": {"In": 4, "O": 64, "Si": 6, "Sn": 19, "Zn": 8}, "density_g_per_cm3": 5.574, "youngs_modulus_gpa": 94.233, "mean_coordination": 5.081, "mean_bond_length_angstrom": 2.002, "formation_energy_ev_per_atom": -1.925, "static_dielectric_constant": 11.62, "refractive_index": 1.97, "bulk_modulus_gpa": 82.016, "shear_modulus_gpa": 36.008, "electronic_dielectric_constant": 3.733, "hse06_gap_between_levels_at_gamma_ev": 2.753, "failures": [], "structure_from_the_learned_potential": {"cubic_cell_side_angstrom": 10.983, "positions_angstrom": {"In": [[6.162, 3.782, 5.174], [5.08, 7.63, 2.833], [2.845, 0.406, 8.79], [8.459, 1.376, 5.948]], "O": [[9.136, 9.903, 8.057], [10.845, 1.1, 5.928], [3.021, 2.124, 5.179], [9.444, 2.177, 4.104], [10.063, 4.836, 7.04], [1.893, 10.826, 4.312], [1.061, 2.748, 7.869], [1.924, 6.391, 6.46], [8.082, 3.442, 6.216], [3.797, 7.347, 4.494], [5.048, 5.96, 1.487], [5.716, 5.025, 6.819], [9.539, 3.827, 9.97], [9.225, 2.792, 1.367], [6.37, 3.017, 1.375], [3.551, 7.622, 10.186], [5.053, 9.362, 0.294], [4.632, 7.384, 7.273], [9.905, 5.355, 3.604], [6.683, 3.037, 8.739], [10.45, 10.323, 10.592], [0.805, 7.662, 0.77], [3.4, 0.047, 6.652], [6.179, 8.123, 9.344], [7.015, 0.395, 7.197], [10.727, 4.995, 0.899], [1.225, 2.364, 2.882], [8.311, 10.442, 5.024], [10.684, 7.783, 6.728], [2.139, 8.89, 6.01], [4.332, 3.388, 10.898], [6.643, 1.809, 4.499], [0.711, 7.682, 3.745], [8.059, 5.596, 8.718], [0.613, 5.682, 8.834], [7.513, 0.489, 2.465], [6.738, 6.876, 3.827], [8.099, 5.202, 0.945], [4.152, 4.53, 4.676], [7.895, 7.512, 7.093], [4.394, 10.973, 4.175], [9.482, 7.367, 2.052], [7.446, 4.214, 3.585], [4.819, 0.85, 1.224], [5.973, 9.324, 5.706], [3.247, 4.574, 7.573], [5.445, 5.406, 9.583], [0.813, 0.263, 8.267], [1.134, 2.323, 10.662], [7.04, 0.571, 10.338], [4.315, 1.835, 8.637], [0.969, 4.085, 5.212], [4.291, 9.847, 8.794], [1.565, 8.355, 8.429], [3.851, 3.189, 2.293], [9.529, 1.856, 7.943], [6.171, 9.396, 2.659], [10.898, 10.92, 2.257], [2.262, 5.244, 10.657], [2.083, 5.218, 2.649], [8.077, 9.256, 0.269], [2.273, 10.798, 10.833], [3.295, 8.802, 2.339], [10.167, 7.75, 9.634]], "Si": [[9.354, 4.177, 0.567], [4.731, 8.673, 9.84], [3.221, 0.546, 5.133], [1.304, 7.853, 6.873], [4.868, 2.445, 1.198], [0.104, 1.504, 7.5]], "Sn": [[0.311, 6.302, 2.412], [3.95, 6.001, 6.037], [3.435, 4.895, 1.17], [6.603, 10.462, 0.968], [2.304, 8.726, 4.023], [8.519, 3.657, 8.213], [0.202, 1.047, 3.904], [6.383, 10.683, 4.187], [7.843, 2.416, 2.746], [9.627, 6.668, 8.003], [2.462, 3.541, 3.923], [9.882, 8.544, 0.506], [1.208, 4.574, 7.149], [7.701, 9.499, 6.738], [0.638, 0.73, 0.587], [8.152, 6.013, 2.892], [6.325, 6.576, 8.123], [1.664, 7.065, 10.004], [4.727, 3.755, 8.734]], "Zn": [[9.875, 4.065, 5.043], [3.525, 10.272, 1.178], [6.303, 4.935, 0.287], [10.914, 9.557, 8.695], [0.685, 4.071, 10.228], [8.521, 10.599, 9.704], [6.131, 1.089, 8.723], [4.358, 9.325, 6.832]]}}, "structure_relaxed_by_dft": {"cubic_cell_side_angstrom": 10.969, "positions_angstrom": {"In": [[6.153, 3.779, 5.163], [5.083, 7.627, 2.832], [2.828, 0.392, 8.779], [8.436, 1.363, 5.955]], "O": [[9.12, 9.897, 8.023], [10.823, 1.084, 5.926], [3.046, 2.129, 5.153], [9.425, 2.165, 4.105], [10.049, 4.835, 7.036], [1.882, 10.82, 4.305], [1.055, 2.744, 7.855], [1.928, 6.388, 6.455], [8.064, 3.44, 6.214], [3.8, 7.343, 4.491], [5.059, 5.962, 1.491], [5.727, 5.045, 6.788], [9.531, 3.825, 9.958], [9.228, 2.781, 1.372], [6.367, 3.009, 1.375], [3.573, 7.603, 10.159], [5.065, 9.341, 0.295], [4.616, 7.381, 7.277], [9.896, 5.368, 3.627], [6.661, 3.017, 8.715], [10.417, 10.325, 10.579], [0.802, 7.658, 0.752], [3.389, 0.061, 6.649], [6.199, 8.133, 9.304], [6.986, 0.373, 7.191], [10.727, 4.987, 0.912], [1.223, 2.358, 2.88], [8.304, 10.411, 5.018], [10.674, 7.78, 6.723], [2.15, 8.889, 6.004], [4.331, 3.395, 10.886], [6.62, 1.795, 4.506], [0.715, 7.699, 3.737], [8.048, 5.59, 8.72], [0.621, 5.684, 8.826], [7.511, 0.486, 2.462], [6.734, 6.872, 3.841], [8.097, 5.195, 0.952], [4.147, 4.532, 4.668], [7.893, 7.487, 7.067], [4.377, 10.923, 4.165], [9.461, 7.365, 2.046], [7.437, 4.211, 3.579], [4.813, 0.841, 1.233], [5.96, 9.291, 5.688], [3.252, 4.563, 7.568], [5.448, 5.4, 9.565], [0.803, 0.252, 8.264], [1.13, 2.311, 10.627], [7.035, 0.589, 10.334], [4.286, 1.825, 8.649], [0.971, 4.077, 5.206], [4.303, 9.85, 8.786], [1.57, 8.353, 8.423], [3.84, 3.189, 2.291], [9.504, 1.851, 7.939], [6.177, 9.38, 2.662], [10.873, 10.907, 2.256], [2.279, 5.24, 10.643], [2.084, 5.23, 2.648], [8.051, 9.232, 0.263], [2.257, 10.776, 10.822], [3.294, 8.777, 2.324], [10.116, 7.745, 9.619]], "Si": [[9.353, 4.171, 0.571], [4.747, 8.666, 9.821], [3.215, 0.547, 5.123], [1.309, 7.852, 6.862], [4.859, 2.441, 1.199], [0.094, 1.495, 7.498]], "Sn": [[0.308, 6.307, 2.418], [3.951, 6.001, 6.029], [3.445, 4.904, 1.178], [6.602, 10.451, 0.968], [2.32, 8.732, 4.018], [8.497, 3.651, 8.211], [0.19, 1.046, 3.902], [6.374, 10.667, 4.181], [7.835, 2.412, 2.743], [9.614, 6.658, 7.994], [2.46, 3.547, 3.913], [9.863, 8.543, 0.501], [1.21, 4.571, 7.142], [7.682, 9.47, 6.722], [0.626, 0.732, 0.583], [8.146, 6.011, 2.898], [6.322, 6.566, 8.105], [1.685, 7.06, 9.993], [4.718, 3.74, 8.74]], "Zn": [[9.841, 4.066, 5.054], [3.521, 10.255, 1.168], [6.312, 4.931, 0.28], [10.889, 9.533, 8.678], [0.696, 4.069, 10.213], [8.491, 10.58, 9.666], [6.087, 1.051, 8.724], [4.343, 9.318, 6.816]]}}, "run_times": ["r²SCAN response to a field in our DFT code, 4 runs (98 to 101 atoms): 26 to 32 s each on one H100."]}